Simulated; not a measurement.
{"formula": "Ba3TiS5", "space_group": "I4/mcm", "property": "Seebeck coefficient against doping and temperature", "of": {"carriers": "holes"}, "method": {"name": "Boltzmann equation at a constant relaxation time, on r²SCAN's bands with spin–orbit coupling and without rVV10", "program": "The DFT code and BoltzTraP2 26.3.1"}, "notes": ["BoltzTraP2 interpolated the bands from 88 k-points that symmetry leaves distinct, and misses further points near the edges by about 3 meV.", "Each mass is that of one parabolic band with as many holes and the same conductivity or Seebeck coefficient.", "The values without an axis are for grains of all orientations side by side.", "While one sign of carrier conducts, the coefficient depends on how the relaxation time changes with energy, and not on its length. The second set of values has scattering in proportion to the density of states, which in doped crystals missed measurements by more, nearly always falling short, and sometimes had the wrong sign.", "Doping only moves the Fermi level in the static crystal's bands, which is crude at 10²¹ per cm³. Phonon drag and polarons are left out, and whether the crystal can be so doped or so heated isn't calculated.", "The remaining notes are on the crystal's structure and ground state.", "The gap in r²SCAN+rVV10 is typically 20 to 30% too narrow, by our tests."], "caution": "Some of these results are doubtful; see the notes after them.", "values": {"net_doping_per_cm3": [1e+18, 1e+19, 1e+20, 1e+21], "seebeck_coefficient_microvolt_per_K": {"300 K": [486, 293, 140, 64], "600 K": [630, 434, 251, 110], "900 K": [707, 509, 316, 144]}, "seebeck_coefficient_with_scattering_by_density_of_states_microvolt_per_K": {"300 K": [414, 221, 54, -2], "600 K": [519, 322, 136, 12], "900 K": [595, 397, 204, 46]}, "seebeck_coefficient_by_axis_microvolt_per_K": {"a": {"300 K": [495, 302, 157, 78], "600 K": [657, 460, 278, 129], "900 K": [732, 534, 340, 163]}, "c": {"300 K": [481, 288, 130, 49], "600 K": [611, 414, 230, 90], "900 K": [684, 486, 293, 122]}}, "conductivity_over_relaxation_time_1e18_per_ohm_m_s": {"300 K": [0.037, 0.37, 3.4, 22], "600 K": [0.028, 0.27, 2.6, 18], "900 K": [0.02, 0.2, 1.9, 14]}, "conductivity_over_relaxation_time_by_axis_1e18_per_ohm_m_s": {"a": {"300 K": [0.02, 0.2, 1.9, 16], "600 K": [0.017, 0.17, 1.7, 14], "900 K": [0.014, 0.14, 1.4, 12]}, "c": {"300 K": [0.072, 0.71, 6.3, 32], "600 K": [0.048, 0.48, 4.4, 26], "900 K": [0.031, 0.31, 2.9, 20]}}, "undoped_seebeck_coefficient_microvolt_per_K": {"900 K": 492}, "undoped_seebeck_coefficient_with_scattering_by_density_of_states_microvolt_per_K": {"900 K": 776}, "undoped_seebeck_coefficient_by_axis_microvolt_per_K": {"a": {"900 K": 406}, "c": {"900 K": 579}}, "undoped_conductivity_over_relaxation_time_1e18_per_ohm_m_s": {"900 K": 0.00024}, "undoped_conductivity_over_relaxation_time_by_axis_1e18_per_ohm_m_s": {"a": {"900 K": 0.00018}, "c": {"900 K": 0.00035}}, "undoped_carriers_of_each_sign_per_cm3": {"900 K": 8700000000000000.0}, "fermi_level_below_the_valence_band_top_eV": {"300 K": [-0.08, -0.02, 0.07, 0.21], "600 K": [-0.23, -0.11, 0.01, 0.18], "900 K": [-0.43, -0.25, -0.07, 0.14]}, "conductivity_mass_in_electron_masses": {"300 K": [0.76, 0.77, 0.84, 1.3], "600 K": [1.0, 1.0, 1.1, 1.6], "900 K": [1.4, 1.4, 1.5, 1.9]}, "seebeck_mass_in_electron_masses": {"300 K": [0.94, 0.96, 1.2, 2.2], "600 K": [1.4, 1.5, 1.6, 2.0], "900 K": [1.7, 1.7, 1.8, 1.9]}, "highest_power_factor_over_relaxation_time_1e10_W_per_m_K2_s": {"300 K": 9.9, "600 K": 24, "900 K": 31}, "doping_at_that_power_factor_per_cm3": {"300 K": 5e+20, "600 K": 6e+20, "900 K": 7e+20}, "seebeck_coefficient_at_that_power_factor_microvolt_per_K": {"300 K": 87, "600 K": 143, "900 K": 171}, "with_a_coefficient_of_at_least_100_microvolt_per_K": {"highest_power_factor_over_relaxation_time_1e10_W_per_m_K2_s": {"300 K": 9.5}, "doping_at_that_power_factor_per_cm3": {"300 K": 3e+20}, "seebeck_coefficient_at_that_power_factor_microvolt_per_K": {"300 K": 101}}, "gap_of_these_bands_eV": 1.68}, "structure": {"cell": {"a": 8.421, "c": 13.869}, "sites": [["Ba", "4a", 0, 0, 0.25], ["Ba", "8h", 0.1612, 0.6612, 0], ["Ti", "4b", 0, 0.5, 0.25], ["S", "4c", 0, 0, 0], ["S", "16l", 0.1492, 0.6492, 0.3478]], "relaxed_in": "r²SCAN+rVV10", "starting_structure": "a measured one from the Crystallography Open Database"}, "ground_state": {"method": "r²SCAN+rVV10", "program": "dft", "energy_above_hull_meV_per_atom": 0, "magnetic_order": "none"}, "notes_on_the_results": {"notes": ["The bands have a gap of 1.68 eV, against a gap of 1.68 eV without spin–orbit coupling.", "Within 0.3 eV of their top, the valence bands have maxima at the zone-boundary point k = (0, 0, 1) (one valley), at the zone-boundary point k = (0.5, 0.5, 0) (2 valleys, 0.12 eV lower), at a point near k = (0.22, 0.22, 1) (4 valleys, 0.20 eV lower) and at the zone-boundary point k = (0, 0, 1) (one valley, 0.27 eV lower). Here k is in the reciprocal axes of the conventional cell. Valleys with a barrier of under 15 meV between them count as one.", "The undoped values hang on the gap, and the coefficient above all on the assumption that electrons and holes have the same relaxation time. At 900 K they hold only for a perfect crystal, since a real one's defects can outnumber so few carriers. At 900 K the coefficient can be tens of μV/K off, since the sums count no state over 18 kT from the Fermi level. At 300 and 600 K the gap is too wide for the sums to give them.", "The highest power factor is sought among the dopings of 10¹⁷ to 10²¹ per cm³ that give the coefficient the carriers' own sign, and leave the Fermi level within 0.5 eV of the gap. At 300 K its coefficient is under 100 μV/K in size, so the carriers' own conduction of heat would leave a poor thermoelectric."], "on_the_method": {"known_error": "In our only tests with gaps over 1 eV in r²SCAN, on three oxides and TiCoSb, whose gaps reach 2.2 eV, it fell short of all 14 measured coefficients, typically by a third."}}, "run_times": {"this_property": ["r²SCAN single point, 2 runs (18 atoms): 11 s (3×3×3 k-mesh) and 15 s (75 k-points) on 4 vCPUs (AMD EPYC).", "r²SCAN single point with band energies (18 atoms, 3×3×3 k-mesh, bands at 38 k-points): 11 s on 16 vCPUs (AMD EPYC).", "r²SCAN single point with band energies (18 atoms, 3×3×3 k-mesh, bands at 17 k-points): 19 s on 4 vCPUs (AMD EPYC).", "r²SCAN+SOC single point with band energies, 3 runs (18 atoms, 3×3×3 k-mesh): from 18 s (bands at 12 k-points) to 75 s (bands at 70 k-points) on 16 vCPUs (AMD EPYC), summing to 2.3 min.", "BoltzTraP2, band interpolation and Boltzmann transport (18 atoms, 18 bands, 88 irreducible k-points): 5 s on 4 vCPUs (AMD EPYC).", "BoltzTraP2, band interpolation and search for valleys (18 atoms, 18 bands, 88 irreducible k-points): 2 s on 4 vCPUs (AMD EPYC).", "Together these used 43 vCPU-minutes."]}}